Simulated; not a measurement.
{"formula": "Pd8PtAl2", "space_group": "C2/m", "property": "orbital make-up of the electronic states", "method": {"name": "r²SCAN, with Löwdin's projections of the states", "program": "our DFT code", "known_error": "In our tests on 61 crystals, our DFT code and VASP agreed within 0.05 eV on a centre and 1 point on a share nine times in ten, but another choice of orbitals often changes a share by 10 to 60% of itself, and typically moves a centre by 0.1 eV, or by 0.3 for an early metal's d and 0.7 for a metal's p."}, "notes": ["Our DFT code projects the states on free atoms' orbitals, made orthogonal by Löwdin's method, and our own script averages over energy, so counts and shares are approximate.", "A shell's centre is the mean energy of the middle 80% of its filled states, over all its element's atoms, and its marks are the means around their 10% and 90% points. Its count includes its share of the bonds, so a formally empty shell has one too.", "Energies are from the Fermi level, and states are counted down to −12 eV, or −17 for Al 3p. A shell may have gaps between its marks, so its centre is a mean and needn't be a level. Weight in a distant band can pull a mark far out, and the centre too.", "Densities of states are of both spins, and are converged to about 5%, except beside narrow peaks and in dips. Those at the Fermi level are averaged over about 0.1 eV, so beside a steep edge they take in its tail.", "The rest of the states lies in shells that aren't named, such as most elements' outer s, or in no orbital, as between the atoms. Most metals' empty p shells aren't projected on, so their neighbours' counts and shares take in part of that weight.", "These states are calculated without spin–orbit coupling, which would split Pt 5d."], "values": {"filled_shells": {"Pd 4d": {"electrons_per_atom": 9.3, "centre_eV": -2.8, "lower_mark_eV": -4.9, "upper_mark_eV": -0.8}, "Pt 5d": {"electrons_per_atom": 9.0, "centre_eV": -2.7, "lower_mark_eV": -4.9, "upper_mark_eV": -0.5}, "Al 3p": {"electrons_per_atom": 2.0, "centre_eV": -4.01, "lower_mark_eV": -6.4, "upper_mark_eV": -1.1}}, "states_at_the_fermi_level_per_eV_per_atom": 0.58, "mean_states_per_eV_per_atom_in_ranges_from_the_fermi_level": {"−1.5 to 0 eV": 1.3, "−0.3 to 0 eV": 0.89, "0 to 0.3 eV": 0.42, "0 to 1.5 eV": 0.33}, "shares_at_the_fermi_level_percent": {"Pd 4d": 65, "Pt 5d": 18, "Al 3p": 6, "the rest": 12}, "states_at_the_fermi_level_per_eV_per_atom_of_its_element": {"Pd 4d": 0.52, "Pt 5d": 1.13, "Al 3p": 0.18}}, "structure": {"cell": {"a": 13.686, "b": 3.995, "c": 6.258, "beta": 109.47}, "sites": [["Pd", "4i", 0.1052, 0, 0.4654], ["Pd", "4i", 0.1789, 0, 0.9248], ["Pd", "4i", 0.3472, 0, 0.784], ["Pd", "4i", 0.4567, 0, 0.269], ["Pt", "2a", 0, 0, 0], ["Al", "4i", 0.2817, 0, 0.3434]], "relaxed_in": "r²SCAN", "starting_structure": "a calculated one from the Alexandria database"}, "ground_state": {"method": "r²SCAN", "program": "our DFT code", "energy_above_hull_meV_per_atom": 25, "magnetic_order": "none"}, "notes_on_the_results": {"notes": ["Within 1.5 eV of the Fermi level the density of states, per eV and atom and averaged over about 0.1 eV, is highest (1.64) at the lower end of that range. Within 1.5 eV of the Fermi level it is lowest (0.29) at +1.45 eV."]}, "run_times": {"this_property": ["Our DFT code, r²SCAN single point with density of states (11 atoms, 486 k-points, 3,179-point k-mesh for the density of states): 75 s on 16 vCPUs (AMD EPYC)."]}}